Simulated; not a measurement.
{"formula": "V(BF4)2", "space_group": "C2/m", "property": "refractive index and optical absorption", "method": {"name": "r²SCAN+U+rVV10 by independent particles, moved to HSE06's gap, without excitons, local fields, phonons or spin–orbit coupling", "program": "dft", "known_error": "We have no test on magnets, and in our tests on 54 other crystals with direct gaps over 1.2 eV, it missed the refractive index measured below the gap by 3% on average."}, "notes": ["In a magnet one shift for all transitions is crude, and those within an ion's own shell, which colour many such crystals, are missing. Local fields would lower the index and the absorption most for light polarised perpendicular to its chains.", "The onsets share the error of HSE06's gap. In our tests on 44 magnetic insulators of 3d metals, HSE06 missed the measured gap, mostly an edge of absorption, by 0.7 eV on average, and was usually too wide.", "Coordinates of k are in the reciprocal axes of the conventional cell.", "The remaining notes are on the crystal's structure and ground state.", "In our tests on five chlorides and bromides, the gap in r²SCAN with a U was up to 1.5 eV too narrow. We have tested no fluoride, whose gap may be several eV too narrow.", "r²SCAN+U+rVV10 can choose the wrong magnetic order, or give one to a crystal that really has none."], "caution": "Some of these results are doubtful; see the notes after them.", "values": {"refractive_index_at_long_wavelengths": 1.4, "electronic_permittivity": 1.95, "refractive_index_at_589_nm": 1.4, "refractive_index_at_589_nm_by_polarisation": {"along b": 1.39, "at 47° from c": 1.4, "at 34° from a": 1.42}, "birefringence_at_long_wavelengths": 0.029, "birefringence_at_589_nm": 0.029, "abbe_number": 120, "onset_of_direct_absorption_at_1_per_μm_eV": 5.14, "onset_above_band_gap_eV": 0.05, "onset_of_direct_absorption_at_10_per_μm_eV": 9.62, "direct_absorption_at_589_nm_per_μm": 0, "efficiency_of_an_ideal_solar_cell_0.5_μm_thick_by_direct_absorption_percent": 0.0}, "structure": {"cell": {"a": 9.36, "b": 5.703, "c": 4.84, "beta": 102.56}, "sites": [["V", "2a", 0, 0, 0], ["B", "4i", 0.1997, 0, 0.6707], ["F", "4i", 0.1616, 0, 0.3708], ["F", "4i", 0.3462, 0, 0.7625], ["F", "8j", 0.13, 0.1951, 0.7719]], "relaxed_in": "r²SCAN+U+rVV10 (U = 1 eV on V)", "starting_structure": "a calculated one from the Alexandria database"}, "ground_state": {"method": "r²SCAN+U+rVV10", "program": "dft", "energy_above_hull_meV_per_atom": 37, "magnetic_order": "ferromagnetic", "kind_of_order_is_decided_in_this_method": false}, "notes_on_the_results": {"notes": ["Every transition is moved up by 1.33 eV, which makes the least direct gap 5.14 eV, as in HSE06. The band gap in HSE06 is 5.09 eV, and without phonons nothing is absorbed between the two.", "The transition across r²SCAN+U+rVV10's least direct gap, at a point near k = (0.32, 0, 0.25), is forbidden or nearly so: its Kane energy 2|p|²/m is under 0.01 eV. No transition at that point up to 3.0 eV higher has a mean Kane energy of 1 eV.", "Some polarisation reaches 1 per μm at 5.14 eV, but from 5.22 to 8.67 eV none does, and only at 9.42 eV do they all. The first polarisation lies at 5° from c and the last at 37° from a, 45° apart. In between, the strongest absorption falls back to 0.00 per μm, at 5.85 eV.", "Up to 12 eV, the mean ε₂, smoothed by 0.1 eV, has peaks of 0.91 at 10.1 eV and 1.2 at 11.3 eV.", "A weaker band lies below the main absorption, and the onset at 1 per μm may be either's.", "The remaining notes are on the crystal's structure and ground state.", "The crystal lies 37 meV per atom above another structure of this formula, one built by analogy with a form of HgB₂F₈, in space group C2/c.", "The magnetic order is undecided, since the lowest states are too close to rank with confidence."]}, "run_times": {"this_property": ["HSE06 single point with band energies (11 atoms, 48 k-points, bands at 5 k-points, spin-polarised): 11 s on 16 vCPUs (AMD EPYC).", "r²SCAN+U+rVV10 single point with independent-particle optics (11 atoms, 336 k-points, 74 bands, k·p interpolation between the k-points, spin-polarised): 43 s on 16 vCPUs (Intel Xeon).", "r²SCAN+U+rVV10 single point with independent-particle optics (11 atoms, 336 k-points, 1 k-point for the optics, 24 empty bands, spin-polarised): 50 s on 16 vCPUs (Intel Xeon).", "Together these used 28 vCPU-minutes."]}}